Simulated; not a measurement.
{"formula": "Te", "space_group": "P6_3mc", "property": "refractive index and optical absorption", "method": {"name": "r²SCAN+rVV10 by independent particles, moved to HSE06's gap, without excitons, local fields, phonons or spin–orbit coupling", "program": "dft", "known_error": "In our test on PbTe, whose gap spin–orbit coupling nearly closes, this method falsely made it a solar cell of 28% efficiency."}, "notes": ["Local fields would lower the index and the absorption most for light polarised perpendicular to its layers. In our tests on four layered semiconductors, that index less the one within the layers was 0.2 to 0.6 too high, so a large birefringence may be half the real one, and a small one many times too small or of the wrong sign.", "The remaining notes are on the crystal's structure and ground state.", "The ground state's two gaps alone don't show whether spin–orbit coupling has inverted the bands."], "caution": "Some of these results are doubtful; see the notes after them.", "values": {"refractive_index_at_long_wavelengths": 6.54, "electronic_permittivity": 42.8, "refractive_index_at_589_nm": 4.24, "refractive_index_at_589_nm_by_polarisation": {"across c": 3.89, "along c": 4.87}, "birefringence_at_long_wavelengths": 0.104, "birefringence_at_589_nm": 0.978, "abbe_number": null, "onset_of_direct_absorption_at_1_per_μm_eV": 0.61, "onset_above_band_gap_eV": 0.25, "onset_of_direct_absorption_at_10_per_μm_eV": 0.81, "direct_absorption_at_589_nm_per_μm": 140, "efficiency_of_an_ideal_solar_cell_0.5_μm_thick_by_direct_absorption_percent": 7.4}, "measured": ["Measured on Te (phase not stated): electronic permittivity 23 (single crystal, in the basal plane, wavelength 7-20 um).", "Measured on Te (P3221): electronic permittivity 36 (along c, handbook value).", "Measured on Te (trigonal, P3121): electronic permittivity 22.9 (in the basal plane).", "Measured on Te (trigonal, P3121): refractive index 4.8 (polycrystal, extrapolated to infinite wavelength).", "Measured on Te (P3121): refractive index 4.794 (single crystal, at 10600 nm, in the basal plane, interpolated between measured wavelengths).", "Measured on Te (P3121): refractive index 6.25 (single crystal, along c, 4 to 8 um, approximate).", "Measured on Te (P3121): refractive index 4.929 (single crystal, at 4000 nm, in the basal plane, 298 K).", "Measured on Te (P3121): refractive index 6.18 (single crystal, at 28000 nm, along c, 293 K).", "Measured on Te (P3121): refractive index 4.8 (single crystal, at 10600 nm, light polarisation listed as parallel, [100] acoustic wave).", "Measured on Te (P3121): refractive index 4.86 (single crystal, at 5300 nm, in the basal plane, 293 K).", "Measured on Te (P3121): refractive index 6.249 (single crystal, at 10200 nm, along c, 298 K).", "Measured on Te (P3121): size of the birefringence 1.45 (single crystal)."], "structure": {"cell": {"a": 4.198, "c": 13.204}, "sites": [["Te", "2a", 0, 0, 0], ["Te", "2b", "1/3", "2/3", 0.1394], ["Te", "2b", "1/3", "2/3", 0.7784]], "relaxed_in": "r²SCAN+rVV10", "starting_structure": "a calculated one from the Open Quantum Materials Database"}, "ground_state": {"method": "r²SCAN+rVV10", "program": "dft", "energy_above_hull_meV_per_atom": 82, "magnetic_order": "none"}, "notes_on_the_results": {"notes": ["Spin–orbit coupling takes much of HSE06's gap, so this spectrum, which lacks it, may be far from the real one.", "Every transition is moved up by 0.12 eV, which makes the least direct gap 0.37 eV, as in HSE06. That is also its band gap.", "The transition across r²SCAN+rVV10's least direct gap, at Γ, is allowed: its Kane energy 2|p|²/m is 1.40 eV, as a mean over polarisations (0.00 across c and 4.2 along c).", "Up to 7 eV, the mean ε₂, smoothed by 0.1 eV, has peaks of 75 at 1.8 eV and 2.5 at 5.4 eV.", "Light of 589 nm lies above the direct gap, so the index there is the real part of a complex one, which we haven't tested and which can change fast with the wavelength. The mean index doesn't rise from 656 nm to 486, where it is 6.25 and 2.59, so it has no Abbe number.", "Sunlight (AM1.5G) offers 67.4 mA/cm² above the band gap of 0.37 eV, of which a film 500 nm thick on a mirror, with no reflection at its front, absorbs 63.2. With only the radiative loss of a perfect absorber with that gap, a film's efficiency would be 7.4%.", "Spin–orbit coupling, which is left out, narrows the least direct gap by 0.16 eV, and may move the onsets by as much. A solar cell's efficiency could be far from this one.", "Spin–orbit coupling may invert these bands, which would make this spectrum's edge false.", "The onsets share the error of HSE06's gap. In our tests on 27 semiconductors to which it gave under 1 eV, HSE06 missed the measured gap by 0.2 eV on average.", "The remaining notes are on the crystal's structure and ground state.", "The crystal's relaxation began in space group Cmc2_1 with 6 atoms in the primitive cell, and ended within 0.03 Å of the higher symmetry of space group P6_3mc.", "The crystal lies 82 meV per atom above another structure of this formula, a measured one (COD 9008580) in space group P3_221, whose strongest bonds, judged by their lengths, form chains.", "In r²SCAN+rVV10, a gap as narrow as this crystal's is often half the real one, or less."]}, "run_times": {"this_property": ["HSE06 single point with band energies, 3 runs (6 atoms, 96 k-points): from 49 s (bands at 4 k-points) to 2.1 min (bands at 6 k-points) on 16 vCPUs (Intel Xeon), summing to 4.0 min.", "r²SCAN+rVV10 single point with independent-particle optics (6 atoms, 225 k-points, 84 bands, k·p interpolation between the k-points): 75 s on 4 vCPUs (Intel Xeon).", "r²SCAN+rVV10 single point with independent-particle optics (6 atoms, 225 k-points, 1 k-point for the optics, 9 empty bands): 41 s on 4 vCPUs (Intel Xeon).", "Together these used 71 vCPU-minutes."]}}